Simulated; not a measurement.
{"material": "amorphous SiO₂/largely crystalline HfO₂ with an oxide layer of 75% Cs and 25% Mg", "family": "dipole layers between amorphous silica and largely crystalline hafnia", "design": {"dopant": "Cs", "codopant": "Mg", "share": 25}, "added_cations_1e14_per_cm2": {"Cs": 5.44, "Mg": 1.81}, "method": "Learned potentials made this structure. NEP89 quenched the two films, and PET-MAD relaxed them, and then, with every mass set to 25 u, melted the middle of the stack at 5000 K, held it at 3200 K for 4.5 ps, cooled it to 1400 K in 9 ps and then to 100 K, and relaxed it. r²SCAN at 500 eV (PAW, Γ point, dipole correction) then relaxed it for up to 12 steps, towards 0.12 eV/Å. Atoms tagged 0 stayed where the potentials put them, and those tagged 2 moved as one body. The undoped stacks' and crystalline oxides' values were calculated beforehand in the DFT code, with the same PAW files. A threshold shift is the vacuum step of a blank, which is the same stack with a layer of HfO₂, less this stack's.", "check_against_measurements": "This method missed its check: for six elements, differences between mean shifts were 0.32 V off, where 0.25 was allowed and predicting no change gives 0.44. That supports a large change's direction, and not its size. The other quantities are unchecked. No measured shift was compared for Cs.", "limits": "There is no silicon channel, gate metal or fixed charge, and the layer was put at the interface by hand. The potentials have no explicit long-range electrostatics. PET-MAD's energies favour large dipoles more than r²SCAN's do, so it probably exaggerates differences between layers. The slab's free faces can set its gap. The melt's height is fixed by an assumed volume for each oxide, which the added thickness mostly repeats.", "note": "This is one small glass. Its step scatters from glass to glass by 0.6 to 1.2 V, depending on the layer, so only the mean of many is a prediction. A state's shares are as the DFT code divides it among the atoms, and another division would give other shares.", "zero_of_the_shifts": "The blank only adds HfO₂ to HfO₂, which should shift nothing, yet its vacuum step lies 0.26 ± 0.05 V from that of the stack with no layer, for an unknown cause. So the zero of these shifts is unsure by about that much, and those from the blank were mostly more negative than the measured ones.", "threshold_shift_of_all_cells_V": {"mean": -1.752, "standard_error": 0.116, "cells": 122, "mean_from_the_stack_with_no_layer": -1.481}, "r2SCAN": {"vacuum_step_hafnia_less_silica_eV": -1.153, "slab_gap_eV": 3.864, "highest_filled_state_shares": {"O": 0.94, "Si": 0.05, "Hf": 0.0, "Cs": 0.01, "Mg": 0.0}, "lowest_empty_state_shares": {"O": 0.4, "Si": 0.0, "Hf": 0.6, "Cs": 0.0, "Mg": 0.0}, "threshold_shift_V": -0.309, "largest_force_left_eV_per_angstrom": 0.102, "dopants": {"Cs": {"effective_coordination_number": 5.89, "oxygen_bond_angstrom": 3.079, "share_of_its_oxygens_on_Si": 0.65, "share_of_its_oxygens_on_Hf": 0.39}, "Mg": {"effective_coordination_number": 3.94, "oxygen_bond_angstrom": 1.998, "share_of_its_oxygens_on_Si": 0.29, "share_of_its_oxygens_on_Hf": 0.71}}, "Si_O_Si_bridges": 45, "oxygens_on_one_Si": 6, "O_O_bonds": 0}, "structure_from_the_learned_potentials": {"cell_angstrom": [10.5, 10.5, 30.0], "elements": "O Si O O O O O O O O O O O Si Si Si O O Si Si O O O O Si Si O Si Si O Si O Si O O O O Si O Si Si O O O Si O O O O O Si O O O O O O O Si O Si O Si O O Si Si Si Si O O O Hf O O Hf Hf O O O O O O O O O O O O Hf O O O Hf O Hf O O O O O O Hf O Hf O O Hf Hf Hf O O Hf O O O Hf Hf O O O O Hf O Hf Hf O Hf O Hf O Hf O O Hf Hf O O O Hf O O O Hf Cs O Cs O Cs Cs Cs O O Mg Cs O Mg", "tags": "0110011100010000110011011111000110010011100000101001011000011110001100111112112222211121222111121121222111221121222211221121212211222112221112121111111111111", "positions_angstrom": [[9.02, 7.674, 6.224], [8.644, 6.956, 12.271], [2.536, 6.694, 11.096], [6.569, 7.898, 8.834], [5.704, 0.952, 7.876], [3.256, 8.741, 12.538], [7.198, 6.447, 12.901], [2.38, 1.952, 9.679], [7.184, 9.766, 6.286], [5.627, 4.313, 5.658], [6.888, 3.154, 7.543], [1.332, 3.846, 11.466], [9.786, 10.264, 6.184], [10.114, 6.482, 6.562], [3.222, 9.884, 6.504], [6.782, 3.162, 5.915], [9.546, 7.729, 13.427], [1.748, 6.929, 13.583], [4.653, 4.762, 6.924], [9.652, 3.538, 6.199], [4.912, 6.352, 10.082], [9.686, 5.738, 11.977], [3.261, 10.345, 8.056], [5.838, 2.928, 9.888], [5.792, 5.606, 13.357], [3.23, 6.217, 9.724], [2.07, 9.932, 10.393], [0.368, 7.325, 14.416], [9.175, 4.836, 8.821], [6.327, 1.685, 5.424], [5.993, 0.391, 6.352], [7.065, 10.092, 10.342], [3.023, 10.173, 11.773], [0.166, 2.249, 6.057], [3.303, 5.57, 6.499], [9.671, 3.169, 12.735], [5.41, 5.811, 7.89], [2.508, 6.942, 6.916], [4.532, 10.456, 11.155], [5.462, 2.991, 11.485], [7.721, 8.784, 9.622], [2.224, 7.022, 8.509], [3.272, 8.268, 6.424], [9.987, 6.098, 8.154], [8.67, 9.215, 6.715], [1.891, 0.118, 5.883], [8.398, 7.859, 10.862], [4.352, 3.371, 7.76], [6.24, 1.669, 12.02], [10.084, 5.055, 5.752], [0.534, 0.724, 6.586], [9.687, 4.084, 10.133], [1.067, 7.062, 6.205], [2.335, 0.71, 12.711], [5.949, 4.267, 12.378], [8.748, 9.251, 8.336], [8.274, 3.358, 5.343], [9.363, 3.619, 7.782], [5.638, 2.512, 8.349], [3.835, 3.088, 11.551], [6.081, 0.025, 11.686], [4.382, 6.416, 13.032], [10.21, 4.208, 11.684], [4.597, 10.316, 5.784], [0.81, 0.624, 8.216], [6.348, 6.304, 9.09], [2.579, 3.344, 10.529], [2.999, 7.164, 12.566], [2.168, 0.381, 9.106], [7.698, 5.417, 9.085], [6.564, 9.739, 12.947], [2.895, 4.624, 9.555], [1.012, 9.496, 17.06], [9.836, 8.918, 18.662], [7.257, 9.139, 20.84], [2.033, 0.832, 24.224], [2.011, 10.324, 20.656], [2.838, 4.653, 17.627], [3.782, 7.231, 24.656], [3.782, 10.038, 24.597], [7.281, 10.04, 24.605], [7.284, 1.981, 24.655], [3.783, 4.788, 24.602], [6.16, 1.429, 20.43], [7.297, 3.89, 20.827], [8.832, 3.349, 18.663], [9.023, 4.835, 22.648], [4.397, 7.02, 17.381], [9.032, 7.556, 22.841], [9.032, 0.834, 24.227], [5.531, 10.083, 22.643], [5.426, 1.751, 17.713], [0.128, 6.049, 15.374], [5.45, 10.119, 20.559], [5.209, 6.781, 20.015], [2.033, 6.083, 24.229], [5.736, 5.267, 14.94], [1.29, 7.506, 17.589], [9.022, 10.084, 22.643], [3.733, 8.935, 21.028], [7.281, 4.79, 24.61], [5.532, 4.834, 22.648], [5.534, 0.833, 24.228], [5.908, 4.312, 18.577], [5.466, 4.932, 20.472], [4.861, 9.622, 18.653], [3.783, 1.979, 24.655], [0.284, 3.419, 23.129], [10.307, 1.874, 18.734], [2.123, 4.274, 19.477], [2.03, 4.83, 22.646], [8.427, 0.874, 19.163], [3.785, 8.668, 23.126], [2.034, 2.304, 22.837], [5.533, 7.556, 22.843], [2.03, 10.079, 22.642], [3.714, 7.725, 19.027], [9.226, 4.615, 20.307], [0.281, 10.038, 24.594], [0.284, 7.231, 24.655], [2.165, 9.404, 18.916], [0.212, 0.75, 20.373], [0.283, 8.668, 23.125], [1.83, 2.331, 18.7], [7.283, 3.424, 23.132], [9.113, 9.853, 20.319], [7.284, 7.232, 24.657], [3.784, 3.42, 23.128], [0.352, 3.613, 20.844], [6.882, 2.435, 18.972], [0.285, 1.979, 24.654], [9.032, 6.085, 24.232], [5.535, 2.306, 22.843], [9.165, 6.544, 20.099], [0.452, 7.269, 19.43], [5.534, 6.084, 24.233], [9.033, 2.308, 22.841], [0.282, 4.789, 24.6], [2.312, 6.473, 19.889], [3.729, 0.834, 18.162], [3.766, 3.958, 20.726], [2.033, 7.553, 22.839], [2.699, 0.063, 16.656], [7.282, 8.673, 23.129], [8.458, 4.094, 15.127], [3.597, 0.916, 20.208], [9.61, 1.131, 10.57], [0.347, 5.182, 18.743], [2.204, 2.827, 14.327], [9.006, 0.191, 14.163], [4.783, 9.007, 15.082], [0.562, 8.727, 15.256], [0.374, 8.73, 21.011], [4.709, 5.147, 16.987], [7.339, 7.45, 17.831], [10.456, 0.746, 17.157], [1.248, 5.697, 16.94]]}, "structure_after_r2SCAN": {"cell_angstrom": [10.5, 10.5, 30.0], "elements": "O Si O O O O O O O O O O O Si Si Si O O Si Si O O O O Si Si O Si Si O Si O Si O O O O Si O Si Si O O O Si O O O O O Si O O O O O O O Si O Si O Si O O Si Si Si Si O O O Hf O O Hf Hf O O O O O O O O O O O O Hf O O O Hf O Hf O O O O O O Hf O Hf O O Hf Hf Hf O O Hf O O O Hf Hf O O O O Hf O Hf Hf O Hf O Hf O Hf O O Hf Hf O O O Hf O O O Hf Cs O Cs O Cs Cs Cs O O Mg Cs O Mg", "tags": "0110011100010000110011011111000110010011100000101001011000011110001100111112112222211121222111121121222111221121222211221121212211222112221112121111111111111", "positions_angstrom": [[9.02, 7.674, 6.224], [8.702, 7.046, 12.149], [2.534, 6.71, 11.07], [6.569, 7.898, 8.834], [5.704, 0.952, 7.876], [3.306, 8.776, 12.479], [7.239, 6.553, 12.734], [2.404, 1.951, 9.674], [7.184, 9.766, 6.286], [5.627, 4.313, 5.658], [6.888, 3.154, 7.543], [1.332, 3.86, 11.428], [9.786, 10.264, 6.184], [10.114, 6.482, 6.562], [3.222, 9.884, 6.504], [6.782, 3.162, 5.915], [9.59, 7.902, 13.239], [1.798, 6.986, 13.544], [4.653, 4.762, 6.924], [9.652, 3.538, 6.199], [4.911, 6.353, 10.076], [9.722, 5.783, 11.944], [3.261, 10.345, 8.056], [5.846, 2.933, 9.869], [5.873, 5.679, 13.183], [3.235, 6.219, 9.708], [2.101, 9.924, 10.382], [0.405, 7.6, 14.235], [9.175, 4.836, 8.821], [6.327, 1.685, 5.424], [5.993, 0.391, 6.352], [7.084, 10.177, 10.211], [3.086, 10.208, 11.724], [0.166, 2.249, 6.057], [3.303, 5.57, 6.499], [9.691, 3.215, 12.736], [5.41, 5.811, 7.89], [2.508, 6.942, 6.916], [4.594, 10.458, 11.098], [5.471, 3.026, 11.448], [7.716, 8.821, 9.57], [2.224, 7.022, 8.509], [3.272, 8.268, 6.424], [9.987, 6.098, 8.154], [8.67, 9.215, 6.715], [1.891, 0.118, 5.883], [8.456, 7.917, 10.755], [4.352, 3.371, 7.76], [6.227, 1.704, 12.01], [10.084, 5.055, 5.752], [0.534, 0.724, 6.586], [9.662, 4.073, 10.135], [1.067, 7.062, 6.205], [2.426, 0.78, 12.634], [6.011, 4.343, 12.224], [8.748, 9.251, 8.336], [8.274, 3.358, 5.343], [9.363, 3.619, 7.782], [5.638, 2.512, 8.349], [3.85, 3.135, 11.53], [6.157, 0.078, 11.572], [4.427, 6.456, 12.954], [10.218, 4.233, 11.659], [4.597, 10.316, 5.784], [0.81, 0.624, 8.216], [6.348, 6.304, 9.09], [2.586, 3.354, 10.509], [3.042, 7.204, 12.511], [2.168, 0.381, 9.106], [7.698, 5.417, 9.085], [6.774, 9.773, 12.764], [2.899, 4.631, 9.53], [1.394, 9.949, 16.527], [10.294, 9.293, 17.997], [7.675, 9.478, 20.194], [2.434, 1.197, 23.568], [2.449, 10.848, 20.042], [3.152, 4.953, 17.131], [4.183, 7.596, 24.0], [4.183, 10.403, 23.94], [7.682, 10.405, 23.948], [7.685, 2.346, 23.999], [4.184, 5.154, 23.946], [6.68, 1.727, 19.862], [7.689, 4.265, 20.21], [9.223, 3.737, 18.09], [9.424, 5.2, 21.992], [4.763, 7.294, 16.831], [9.432, 7.922, 22.184], [9.433, 1.2, 23.57], [5.932, 10.448, 21.987], [5.848, 2.087, 17.154], [0.09, 6.476, 15.337], [5.855, 10.452, 19.907], [5.538, 7.155, 19.396], [2.434, 6.448, 23.573], [5.916, 5.318, 14.74], [1.95, 7.94, 17.105], [9.422, 10.449, 21.986], [4.094, 9.326, 20.374], [7.681, 5.156, 23.954], [5.932, 5.2, 21.991], [5.935, 1.198, 23.572], [6.293, 4.648, 18.006], [5.853, 5.329, 19.857], [5.241, 9.959, 18.005], [4.183, 2.344, 23.998], [0.684, 3.784, 22.472], [10.708, 2.286, 18.226], [2.489, 4.651, 19.005], [2.431, 5.196, 21.99], [8.86, 1.224, 18.502], [4.185, 9.034, 22.469], [2.434, 2.669, 22.181], [5.934, 7.921, 22.187], [2.431, 10.444, 21.985], [4.014, 8.1, 18.39], [9.594, 5.029, 19.705], [0.681, 10.404, 23.938], [0.684, 7.596, 23.998], [2.607, 9.995, 18.285], [0.562, 1.121, 19.833], [0.684, 9.033, 22.468], [2.275, 2.613, 18.252], [7.684, 3.789, 22.475], [9.512, 10.207, 19.681], [7.685, 7.598, 24.001], [4.184, 3.785, 22.472], [0.718, 3.948, 20.202], [7.294, 2.786, 18.414], [0.685, 2.345, 23.997], [9.432, 6.45, 23.576], [5.936, 2.672, 22.186], [9.506, 6.958, 19.481], [0.828, 7.641, 18.85], [5.934, 6.449, 23.576], [9.434, 2.673, 22.184], [0.682, 5.154, 23.943], [2.67, 6.822, 19.368], [4.112, 1.21, 17.575], [4.176, 4.313, 20.135], [2.433, 7.918, 22.183], [3.064, 0.526, 16.028], [7.683, 9.038, 22.472], [8.636, 4.378, 15.054], [4.13, 1.31, 19.649], [9.821, 0.938, 10.855], [0.721, 5.579, 18.214], [2.209, 2.899, 14.276], [8.755, 0.524, 14.376], [5.012, 9.233, 14.78], [0.69, 9.083, 14.862], [0.787, 9.101, 20.358], [5.024, 5.392, 16.527], [7.717, 7.75, 17.141], [10.885, 1.224, 16.597], [1.653, 6.102, 16.463]]}, "run_times": ["melt and quench of 2 cells with the learned potential PET-MAD, 64 runs (157 atoms): 2,923 to 5,324 s each on 4 vCPUs (AMD EPYC, Intel Xeon).", "r²SCAN relaxation, 126 runs (157 atoms): 111 to 1,093 s each on 16 vCPUs (AMD EPYC, Intel Xeon).", "HSE06 single point, 4 runs (157 atoms): 379 to 848 s each on 16 vCPUs (AMD EPYC, Intel Xeon)."]}